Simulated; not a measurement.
{"formula": "Ba3Th2PuN6", "space_group": "C2/m", "property": "Bader charges", "method": {"name": "r²SCAN, with Bader's analysis of the density", "program": "our DFT code", "known_error": "In our tests on over 100 crystals, our DFT code's and VASP's mean charges of an element differed by 0.01 e in the median, and by about 0.3 e at most, in perchlorates, where our DFT code's match a calculation with all the electrons."}, "notes": ["A Bader charge is not an oxidation state: in a salt it's usually smaller, and in an alloy it also counts how the atoms share the space.", "Our own script averages the atoms' charges, and gives any maximum of the density on a bond between two like atoms of a non-metal or metalloid to those atoms.", "Electrons between the atoms, as in an electride, count as an atom's unless the density has a maximum there.", "The values leave out spin–orbit coupling.", "The remaining notes are on the crystal's structure and ground state.", "A partly filled 5f shell has several states in r²SCAN, and a calculation can end in one that is up to 0.1 eV per atom above the lowest, with another gap and another ranking of the magnetic orders. In our tests, r²SCAN's volumes for metals with moments on plutonium ran from 6% too small to 10% too large.", "The ground state's moments on plutonium are the spins alone, without the orbital moments that spin–orbit coupling brings. The real moments on plutonium, and their order, may be quite different, and in many such metals they vanish.", "DFT can miss strong correlation in the 5f bands of plutonium, so the real states at the Fermi level may be quite different.", "r²SCAN can give a metal moments that are too large, or that the real one lacks, and can choose the wrong order."], "caution": "The crystal's structure or ground state is in some doubt; see the notes after the results.", "values": {"mean_charges_e": {"Ba": 1.32, "Th": 2.35, "Pu": 2.03, "N": -1.78}, "mean_basin_volumes_Å3": {"Ba": 24.7, "Th": 19.6, "Pu": 17.7, "N": 16.7}}, "structure": {"cell": {"a": 6.462, "b": 11.187, "c": 6.752, "beta": 108.54}, "sites": [["Ba", "2a", 0, 0, 0], ["Ba", "4g", 0, 0.337, 0], ["Th", "4h", 0, 0.1669, 0.5], ["Pu", "2d", 0, 0.5, 0.5], ["N", "4i", 0.2389, 0, 0.6925], ["N", "8j", 0.225, 0.3385, 0.691]], "relaxed_in": "r²SCAN", "starting_structure": "a calculated one from the Alexandria database"}, "ground_state": {"method": "r²SCAN", "program": "our DFT code", "energy_above_hull_meV_per_atom": 47, "magnetic_order": "ferromagnetic", "kind_of_order_is_decided_in_this_method": false}, "notes_on_the_results": {"notes": ["The remaining notes are on the crystal's structure and ground state.", "The magnetic order is undecided, since the lowest states are too close to rank with confidence.", "The gap depends on the order: in r²SCAN and on the same k-points, another state, with opposed spins and no net moment, has a gap of 0.26 eV.", "The ground state's bands, in r²SCAN, touch or overlap only slightly, and that functional can close a real gap.", "Spin–orbit coupling takes the ground state's density of states at the Fermi level from 0.01 to 0.04 per eV per atom."]}, "run_times": {"this_property": ["Our DFT code, r²SCAN single point with Bader charges (12 atoms, 8×8×8 k-mesh, spin-polarised): 70 s on 16 vCPUs (AMD EPYC)."]}}